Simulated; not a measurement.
{"formula": "Hf2CP", "space_group": "P6_3/mmc", "property": "electric field gradients and quadrupole couplings", "method": {"name": "r²SCAN", "program": "dft", "known_error": "In our tests on 74 crystals, 83 quadrupole couplings of various elements lay typically 10% from the measured ones, and within 25% four times in five, though small ones can be far off."}, "notes": ["The gradients are for atoms at rest. Vzz is the tensor's principal value of largest size. A coupling is the size of eQVzz/h, for the isotope's tabulated quadrupole moment Q (Stone, IAEA, INDC(NDS)-0833, 2021).", "Spin–orbit coupling is left out, which can move the gradients at and beside Hf. In our tests it moved some heavy elements' by next to nothing, and Bi's in Bi₂Se₃ by over half."], "caution": "Some of these results are doubtful; see the notes after them.", "structure": {"cell": {"a": 3.422, "c": 11.964}, "sites": [["Hf", "4f", "1/3", "2/3", 0.6046], ["C", "2a", 0, 0, 0], ["P", "2c", "1/3", "2/3", 0.25]], "relaxed_in": "r²SCAN", "starting_structure": "a calculated one, made by putting other elements into a structure from the Materials Project or the Crystallography Open Database and relaxing it with the learned potential PET-OMat"}, "values": {"sites": {"Hf": {"Vzz_1e21_V_per_m2": -4.71, "asymmetry": 0.0, "Vzz_axis": "along c", "isotope": "177Hf", "quadrupole_coupling_size_MHz": 384, "highest_NQR_line_MHz": 82.2}, "C": {"Vzz_1e21_V_per_m2": 0.25, "asymmetry": 0.0}, "P": {"Vzz_1e21_V_per_m2": -0.23, "asymmetry": 0.0}}}, "ground_state": {"method": "r²SCAN", "program": "dft", "energy_above_hull_meV_per_atom": 25, "magnetic_order": "none"}, "notes_on_the_results": {"notes": ["At C and P, a coarser mesh of k-points may change the gradient by up to a quarter, or by 0.04 × 10²¹ V/m² where it is small."]}, "run_times": {"this_property": ["r²SCAN single point with electric field gradients (8 atoms, 4,032 k-points): 21 s on 16 vCPUs (AMD EPYC).", "r²SCAN single point with electric field gradients (8 atoms, 2,166 k-points): 30 s on 4 vCPUs (AMD EPYC).", "Together these used 7.6 vCPU-minutes."]}}